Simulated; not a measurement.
{"formula": "Hf4Ta2Zn3C3", "space_group": "C2/c", "property": "Bader charges", "method": {"name": "r²SCAN, with Bader's analysis of the density", "program": "our DFT code", "known_error": "In our tests on over 100 crystals, our DFT code's and VASP's mean charges of an element differed by 0.01 e in the median, and by about 0.3 e at most, in perchlorates, where our DFT code's match a calculation with all the electrons."}, "notes": ["A Bader charge is not an oxidation state: in a salt it's usually smaller, and in an alloy it also counts how the atoms share the space.", "Our own script averages the atoms' charges, and gives any maximum of the density on a bond between two like atoms of a non-metal or metalloid to those atoms.", "Electrons between the atoms, as in an electride, count as an atom's unless the density has a maximum there.", "The values leave out spin–orbit coupling."], "structure": {"cell": {"a": 9.675, "b": 5.583, "c": 14.135, "beta": 103.49}, "sites": [["Hf", "8f", 0.1158, 0.0787, 0.0951], ["Hf", "8f", 0.2152, 0.0859, 0.4049], ["Ta", "8f", 0.0582, 0.4147, 0.9204], ["Zn", "4e", 0, 0.8588, 0.25], ["Zn", "8f", 0.1375, 0.4458, 0.2492], ["C", "4c", 0.25, 0.25, 0], ["C", "8f", 0.0832, 0.2505, 0.5]], "relaxed_in": "r²SCAN", "starting_structure": "a calculated one from the Open Quantum Materials Database"}, "values": {"mean_charges_e": {"Hf": 1.68, "Ta": 1.3, "Zn": -0.94, "C": -2.17}, "mean_basin_volumes_Å3": {"Hf": 13.9, "Ta": 14.5, "Zn": 20.9, "C": 12.8}}, "ground_state": {"method": "r²SCAN", "program": "our DFT code", "energy_above_hull_meV_per_atom": 67, "magnetic_order": "none"}, "run_times": {"this_property": ["Our DFT code, r²SCAN single point with Bader charges (24 atoms, 243 k-points): 23 s on 16 vCPUs (AMD EPYC)."]}}